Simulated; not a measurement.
{"formula": "LiHgPaCl6", "space_group": "P-31c", "property": "spin–orbit splittings at the band edges", "method": {"name": "r²SCAN with spin–orbit coupling", "program": "dft", "known_error": "In our tests on 11 semiconductors with no atom heavier than tellurium, r²SCAN's split-off energies were typically 5% under the measured ones (in Carrier and Wei, arXiv:cond-mat/0403409), while its gaps are usually too narrow, and its spin splittings have had only one test against measurement (Sakano et al., arXiv:1205.3005)."}, "notes": ["The bands, and so the gap, were made self-consistent with spin–orbit coupling, with no atom moved.", "The crystal has an inversion, which with time reversal keeps every level twofold, so no band's spins are split.", "Coordinates of k are in the reciprocal axes of the conventional cell.", "The remaining notes are on the crystal's structure and ground state.", "Few compounds of Pa have been made, so a missing competing phase is likelier than usual.", "Where empty 5f levels set the gap, that in r²SCAN+rVV10 can be far narrower than a hybrid functional's, and we haven't tested it against measurement.", "With spin–orbit coupling a gap in r²SCAN+rVV10 is usually too narrow, so it needn't be nearer the real one than the gap without."], "caution": "The crystal's structure or ground state is in some doubt; see the notes after the results.", "structure": {"cell": {"a": 6.471, "c": 16.758}, "sites": [["Li", "2c", "1/3", "2/3", 0.25], ["Hg", "2b", 0, 0, 0], ["Pa", "2d", "2/3", "1/3", 0.25], ["Cl", "12i", 0.0001, 0.3516, 0.663]], "relaxed_in": "r²SCAN+rVV10", "starting_structure": "a calculated one from the Alexandria database"}, "values": {"r²SCAN_gap_without_the_coupling_eV": 1.14, "r²SCAN_gap_with_the_coupling_eV": 1.01, "valence_top_at": "near k = (0.33, 0.33, 0.42)", "conduction_bottom_at": "Γ", "valence_spin_splitting_meV": 0, "valence_spin_splitting_coefficient_α_eV_Å": 0, "conduction_spin_splitting_meV": 0, "conduction_spin_splitting_coefficient_α_eV_Å": 0}, "ground_state": {"method": "r²SCAN+rVV10", "program": "dft", "energy_above_hull_meV_per_atom": 72, "magnetic_order": "none"}, "notes_on_the_results": {"notes": ["Without the coupling, neither edge is a threefold level that lies clear of the other bands, so no split-off energy is given.", "The remaining notes are on the crystal's structure and ground state.", "The crystal's strongest bonds, judged by their lengths, formed layers before its relaxation, and now form a three-dimensional network."]}, "run_times": {"this_property": ["r²SCAN single point, 2 runs (18 atoms): 15 s (32 k-points) and 23 s (75 k-points) on 4 vCPUs (Intel Xeon).", "r²SCAN single point with band energies (18 atoms, 32 k-points, bands at 20 k-points): 9 s on 16 vCPUs (AMD EPYC).", "r²SCAN single point with band energies, 2 runs (18 atoms, 32 k-points): 21 s (bands at 7 k-points) and 29 s (bands at 13 k-points) on 4 vCPUs (Intel Xeon).", "r²SCAN+SOC single point with band energies (18 atoms, 32 k-points, with a search for the band edges over many further k-points): 16 s on 16 vCPUs (AMD EPYC).", "Together these used 13 vCPU-minutes."]}}